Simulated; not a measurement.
{"film": "amorphous In–Ga–Zn oxide (In:Ga:Zn = 2:1:3)", "defect": "one added H", "series": "Added H atoms in amorphous In–Ga–Zn oxide (In:Ga:Zn = 2:1:3), from site to site", "method": "Plane-wave PAW DFT in our DFT code, at the one k-point (¼, ¼, ¼) and at the film's own fixed lattice. r²SCAN found the structures, with the middle of a smooth cutoff at 330 eV in the searches and then at 540 eV. HSE06, DD-PBE0 and HISS are single points at those structures, at 510 eV. DD-PBE0 has 1/ε∞ = 0.26 of exact exchange, by the film's calculated ε∞, and HISS is a double range-separated hybrid. An even number of electrons was relaxed without spin, and then tested for a lower magnetic state in r²SCAN, but in the hybrids only at saddles with a narrow gap. \"HSE06, relaxed\" is no single point, but has each structure converged again in HSE06. At each charge DFT relaxed starting structures about the site, and for a full shell that stayed there a learned potential proposed more. The lowest form at the site was taken, which needn't be the lowest in the cell. Where hops were searched, it then settled, step by step, into any lower minimum that it reaches with its electrons kept, either over less than 0.2 eV or, if that minimum is no hop away, by a way no higher than its lowest hop. Values are for the settled form unless they say otherwise. H was searched throughout one sphere, of radius 3.5 Å about an O, so its forms lie at different places. At +1 it's a hydroxyl. At −1 it was searched as H⁻ on metal, and separately as a hydroxyl beside two electrons that metals trap within 4.2 Å of the H, and a level takes the lower of those in each method unless it says otherwise. That second search mostly began by drawing two metals together as the O between them made way. It had no learned potential, hops or settling, so how fast its form arises is unknown, and charge 0 wasn't started from it. A formation energy has the Fermi level at the conduction edge, counts O from ½O₂ and H from ½H₂ at rest, and has Kumagai and Oba's correction for a charge's images. A level (q/q′) is the Fermi level at which those charges tie. Levels are counted from the same method's conduction edge in the perfect cell, with its atoms at rest, so a negative one is in the gap and a positive one in the band. That edge is at Γ, from a 2×2×2 mesh. Electrons that spread over more than a quarter of the atoms are the band's, and give no value. Atoms' shares and charges, lengths and harmonic wavenumbers are r²SCAN's. A free energy adds the ideal gas and three modes for each atom that comes or goes, and no other change in the film's vibrations or edges. To see whether the glass itself had relaxed, each full shell's form was undone, with any missing O put back in the best of up to 25 holes. A form one hop away wasn't, and may include such a gain. It's the end of one of the lowest few hops, and others may end lower. In, Ga and Zn count as bonded to O within 2.65, 2.35 and 2.5 Å, and to H within 2.45, 2.2 and 2.25. A bond to O is broken or made if it passes that by 0.15 Å on both sides. Coordinates are in Å from the O, the vacant site, the H or the middle of two H.", "film's_making": "The film is modelled by 7 cubic, periodic and stoichiometric cells of 162 atoms, with no surface and no hydrogen of their own. A learned potential cooled each from a melt, at 10 K/ps from 1,900 to 700 K, at no pressure. 3 more of this film's cells were dropped for beginning to crystallise. r²SCAN relaxed the cells to zero pressure, though a cube keeps a shear stress of about 1 GPa, and aged them: it put a vacancy (neutral, and +2) or a proton at each O, or a hydride beside each metal atom, relaxed, undid that and relaxed again, and kept any form that was over 0.04 eV lower with no O–O or metal–metal bond. A wider search can still find lower ones. A sputtered or ALD film isn't made so, and its structure may differ.", "known_errors": "At 34 sites r²SCAN's search was repeated with twice the effort and another seed. Of their 60 forms, 49 kept their energy within 0.05 eV. Seven came out lower, by up to 0.4 eV (about 30% of r²SCAN's gap), and four higher, by up to 0.75. Forms in five compositions were relaxed again in cells eight times as large, in r²SCAN at the lower cutoff and with no new search. Some bare vacancies then gave their electrons to the band, and fell by 0.4 to 1.5 eV (30% of r²SCAN's gap or more), so the small cell can hold forms that a film wouldn't. They were all three neutral ones whose filled level lay within 0.3 eV of the conduction edge, three of 13 from there to 0.7, and seven of nine at +1 within 0.6, but none of 13 deeper forms. With electrons kept at the defect, 39 levels moved by 0.05 eV (root mean square; 4% of that gap), and 81 formation energies by 0.06, but 20 others, in which more than five atoms move over 0.5 Å, by 0.18 (15%). At the same structures, 16 r²SCAN levels differed in VASP by 0.04 eV, and 40 formation energies by 0.07 (root mean squares; 3 and 5% of the gap). From each method's conduction edge, 29 levels lay on average 0.57 eV higher in r²SCAN than in the RPA with G₀W₀'s edge, and 0.40 higher in HSE06 (19 and 14% of G₀W₀'s gap). DD-PBE0's and HISS's differed from the RPA's by 2 and 5% of it (root mean squares), though their gaps are 17% wider. Those tests were made before the hydroxyl was searched at −1. With about twice the starts its energy stayed within 0.05 eV at 17 of 24 sites, fell at six, by up to 0.3 eV (about 25% of r²SCAN's gap), and rose at one, by 0.4. A site then also starts from the whole cell's other minima, which lowered about one in eight, by a median of 0.3 eV and up to 1.2. Others may be missed by as much. In cells eight times as large, 20 forms with two electrons trapped beside one H were relaxed again too. Five of the nine whose filled level lay over r²SCAN's conduction edge or within 0.3 eV of it gave them to the band, but none of 11 deeper ones. With their electrons kept, their levels moved by 0.05 eV (root mean square; 3% of r²SCAN's gap). With the hydroxyl, 13 r²SCAN levels differed in VASP by 0.02 eV (2% of the gap), and 11 lay on average 0.57 eV over the RPA's, HSE06's 0.36 over, DD-PBE0's 0.04 under and HISS's 0.06 over (19, 12, 1 and 2% of G₀W₀'s gap). The correction for images puts its whole charge at the H, which by a model of two point charges lowers its level by about 0.02 eV.", "lab_check": "We found no measured thermodynamic level or formation energy of this defect in an amorphous film, so those and their trends with composition are unchecked. r²SCAN and HSE06 make H a shallow donor in crystalline ZnO, In₂O₃ and β-Ga₂O₃, as H or muonium is observed to be, while DD-PBE0 and HISS put its (+1/−1) level 0.3 eV under β-Ga₂O₃'s conduction edge. In dense amorphous InGaZnO₄ each method makes the lowest H⁺ stabler than the lowest H⁻ up to the conduction edge, in all eight cells, and in HSE06 no neutral atom was stable at any of 58 sites, as measured carriers and muons imply. A hydroxyl beside two trapped electrons, which was searched after that check, is stabler than the cell's lowest H⁺ at the edge in one of them in DD-PBE0 and HISS, and in none in r²SCAN or HSE06. With no bar set, H⁻'s filled level there (at the 50 or so sites where it stood out from the valence band) was on average 27% shallower in HSE06 than a measured state that grows with H but may be OH's, and 3 to 6% deeper in HISS and DD-PBE0. Five of hydrogen's harmonic wavenumbers in crystalline ZnO and In₂O₃ were 5.3% from measured ones in r²SCAN (root mean square, with the stretches' anharmonicity taken out), which just misses our bar of 5%. HSE06's gap of amorphous InGaZnO₄ is 21% under measured ones, and DD-PBE0's and HISS's are 8 to 9% over.", "cell": {"atoms": "In24 Ga12 Zn36 O90", "side_Å": 12.71, "film's_density_g/cm³": 6.06}, "site": "cell 5, site 88, an O that was chosen at random, apart from its cell's others", "cell's_gap_eV": {"r²SCAN": 1.19, "HSE06": 2.26, "DD-PBE0": 3.05, "HISS": 3.2, "HSE06, relaxed": 2.31}, "calculated_static_permittivity_in_the_correction": 14.4, "charges": [{"charge": "+1", "starting_structures": "49, of which 8 went to another place or bonding", "hydrogen_is": "a hydroxyl", "hydrogen": [{"nearest_O_Å": 0.981, "next_O_Å": 2.13, "between_those_O_Å": 3.11, "nearest_O's_metals": "Zn at 2.06 Å (4 O), In at 2.28 Å (5 O), In at 2.38 Å (5 O)", "Bader_charge_e": 0.6}], "from_the_chosen_site_Å": 2.88, "film's_change": {"furthest_move": "Zn by 1.02 Å", "move_over_0.5_Å": "1 Zn and 1 O", "bonds_broken": "1 In–O and 1 Zn–O", "bonds_made": "1 Zn–O"}, "atoms_within_3.5_Å_xyz": "H 0.00 0.00 0.00; O 0.64 -0.69 0.27; O -1.32 1.54 -0.64; Zn 2.12 -0.44 -1.13; In -0.75 -2.36 0.97; In 0.86 -0.04 2.55; O -1.11 -0.80 2.45; O 0.67 1.90 2.03; Zn -0.81 2.58 1.05; O -1.51 -2.39 -0.92; Zn -0.17 -2.07 -2.20; O 2.69 1.37 -1.00; Ga -3.14 1.09 -0.69; O 1.65 -1.37 -2.69", "H's_wavenumbers_cm⁻¹": [3465, 1026, 828], "formation_energy_eV": {"r²SCAN": -0.84, "HSE06": -0.7, "DD-PBE0": -0.37, "HISS": -0.43, "HSE06, relaxed": -0.66}, "of_which_the_images'_correction_in_r²SCAN_eV": 0.11, "a_lower_form_one_hop_away": {"hop": "the proton moves to another O", "barrier_in_r²SCAN_eV": 0.91, "formation_energy_eV": {"r²SCAN": -0.99, "HSE06": -0.81, "DD-PBE0": -0.48, "HISS": -0.47, "HSE06, relaxed": -0.79}}, "to_add_for_a_free_energy_eV": {"for its H, against 0.05 bar of H₂": {"100 °C": 0.45}}}, {"charge": "0", "searched_without": "any start from the hydroxyl beside trapped electrons, which with one electron may be a form too, and the lowest", "starting_structures": "2, of which 1 gave electrons to the conduction band", "hydrogen_is": "H on metal", "hydrogen": [{"nearest_O_Å": 2.523, "its_metals": "Zn at 1.71 Å (3 O), Zn at 1.78 Å (4 O), Zn at 2.05 Å (4 O)", "Bader_charge_e": -0.3}], "from_the_chosen_site_Å": 2.94, "film's_change": {"furthest_move": "Zn by 1.78 Å", "move_over_0.5_Å": "4 Zn and 3 O", "bonds_broken": "7 Zn–O", "bonds_made": "1 In–O and 5 Zn–O"}, "formation_energy_eV": {"r²SCAN": 1.74, "HSE06": 2.4, "DD-PBE0": 2.46, "HISS": 2.74}}, {"charge": "−1", "searched_as": "H⁻ on metal", "starting_structures": "45, of which 4 went to another place or bonding and 8 gave electrons to the conduction band", "hydrogen_is": "H on metal", "hydrogen": [{"nearest_O_Å": 2.614, "its_metals": "Zn at 1.66 Å (3 O), Zn at 1.78 Å (4 O), Zn at 1.86 Å (4 O)", "Bader_charge_e": -0.44}], "from_the_chosen_site_Å": 2.92, "film's_change": {"furthest_move": "Zn by 1.67 Å", "move_over_0.5_Å": "4 Zn and 4 O", "bonds_broken": "7 Zn–O", "bonds_made": "1 In–O and 5 Zn–O"}, "atoms_within_3.5_Å_xyz": "H 0.00 0.00 0.00; Zn -1.12 -1.21 -0.23; Zn 0.05 1.06 1.43; Zn 0.48 0.23 -1.79; O 0.19 -0.54 2.55; O -1.79 -0.46 -1.89; O 0.34 2.15 -1.54; O 2.04 -0.97 -1.43; O 1.72 1.90 0.90; O -1.84 2.05 1.06; O -0.06 -2.88 -0.68; O -2.41 -1.65 1.06; Ga 1.61 3.05 -0.51; In -1.46 3.03 -0.94", "H's_wavenumbers_cm⁻¹": [1515, 1110, 628], "highest_filled_Kohn–Sham_level_with_over_8%_on_H,_where_near_or_over_the_valence_edge_eV": {"r²SCAN": -0.72, "HSE06": -1.72, "DD-PBE0": -2.5, "HISS": -2.52, "HSE06, relaxed": -1.79}, "formation_energy_eV": {"r²SCAN": 0.94, "HSE06": 0.88, "DD-PBE0": 0.54, "HISS": 0.54, "HSE06, relaxed": 0.85}, "of_which_the_images'_correction_in_r²SCAN_eV": 0.07}, {"charge": "−1", "searched_as": "a hydroxyl beside two trapped electrons", "starting_structures": "102, of which 62 gave electrons to the conduction band, 7 went to another place or bonding and 1 trapped their charge elsewhere in the film", "hydrogen_is": "a hydroxyl", "hydrogen": [{"nearest_O_Å": 1.01, "next_O_Å": 1.61, "between_those_O_Å": 2.61, "nearest_O's_metals": "Zn at 2.03 Å (3 O), Zn at 2.10 Å (3 O), Zn at 2.10 Å (4 O)", "Bader_charge_e": 0.63}], "trapped_electrons": {"of_the_highest_filled_level": "Zn with 3 O has 16% (and gains 0.53 e), Zn with 3 O has 13% (and gains 0.39 e), Zn with 3 O has 11% (and gains 0.27 e)", "closest_of_those_metals": "Zn–Zn at 2.42 Å, against 3.27 in the perfect film"}, "from_the_chosen_site_Å": 2.41, "film's_change": {"furthest_move": "O by 1.61 Å", "move_over_0.5_Å": "5 O, 4 Zn and 1 In", "bonds_broken": "1 In–O and 5 Zn–O", "bonds_made": "3 In–O and 1 Zn–O"}, "atoms_within_3.5_Å_xyz": "H 0.00 0.00 0.00; O 0.31 0.80 -0.54; O -0.54 -1.37 0.64; Zn 0.74 -0.07 -2.40; Ga -2.38 -1.13 0.43; Zn 2.28 1.12 -0.92; O 2.31 -1.50 0.50; In -0.10 2.21 1.91; In 0.78 -2.83 -0.20; Zn -0.12 2.80 -1.02; O 1.68 0.96 2.36; O 0.67 -1.96 -2.31; Ga 2.11 -0.82 2.19; O -2.39 -1.34 -1.59; O -1.31 2.99 0.41; O -3.38 0.53 0.45; Zn -2.38 0.31 -2.50", "H's_wavenumbers_cm⁻¹": [2812, 1070, 1000], "trapped_electrons'_Kohn–Sham_level_eV": {"r²SCAN": -0.2, "HSE06": -0.81, "DD-PBE0": -1.54, "HISS": -1.33, "HSE06, relaxed": -0.82}, "formation_energy_eV": {"r²SCAN": 0.83, "HSE06": 0.71, "DD-PBE0": 0.38, "HISS": 0.52, "HSE06, relaxed": 0.67}, "of_which_the_images'_correction_in_r²SCAN_eV": 0.11, "relaxed_at_+1,_in_r²SCAN_at_the_lower_cutoff": {"over_the_form_given_at_+1_eV": 0.7, "film's_furthest_atom_from_its_first_place_Å": 1.4}}], "level_(+1/−1)_from_the_conduction_edge_eV": {"r²SCAN": 0.84, "HSE06": 0.7, "DD-PBE0": 0.37, "HISS": 0.48, "HSE06, relaxed": 0.67}, "that_level_with_each_form_at_−1_eV": {"searched as H⁻ on metal": {"r²SCAN": 0.89, "HSE06": 0.79, "DD-PBE0": 0.45, "HISS": 0.49, "HSE06, relaxed": 0.76}, "searched as a hydroxyl beside two trapped electrons": {"r²SCAN": 0.84, "HSE06": 0.7, "DD-PBE0": 0.37, "HISS": 0.48, "HSE06, relaxed": 0.67}}, "that_level_with_the_lower_forms_one_hop_away_eV": {"r²SCAN": 0.91, "HSE06": 0.76, "DD-PBE0": 0.43, "HISS": 0.49, "HSE06, relaxed": 0.73}, "stable_charge_at_the_conduction_edge,_before_any_hop": {"r²SCAN": "+1", "HSE06": "+1", "DD-PBE0": "+1", "HISS": "+1", "HSE06, relaxed": "+1"}, "those_methods_agree_on_it": true, "notes": ["At charge 0, in relaxed HSE06, the electrons lie in the conduction band, so there is no value.", "At charge 0, the program warns of gap_may_close in relaxed HSE06.", "At charge 0, relaxing in HSE06 led to another structure, with a move of 1.8 Å, so that has no value.", "In the first form at −1, the film doesn't go back once the defect is undone, but in r²SCAN stays 0.17 eV over where it began.", "In the second form at −1, in r²SCAN, the highest filled level lies over the conduction edge or within 0.3 eV of it, so in a larger cell the band may take its electrons.", "In the second form at −1, the film doesn't go back once the defect is undone, but in r²SCAN stays 0.63 eV over where it began."], "note_on_the_runs": "A run of rough relaxations has up to four, with the time of all and the steps of the longest.", "run_times": ["rough r²SCAN relaxations of a search, in our DFT code, 28 runs (162 to 163 atoms): 36 to 519 s each on 8 vCPUs (AMD EPYC).", "relaxations with a learned potential, and not DFT, 2 runs (163 atoms): 6 to 10 s each on one shared H100.", "rough r²SCAN relaxations of a search, in our DFT code, 32 runs (162 to 163 atoms): 83 to 2,549 s each on 4 vCPUs (AMD EPYC, Intel Xeon).", "r²SCAN relaxation and single point, in our DFT code, 8 runs (162 to 163 atoms): 235 to 1,463 s each on 8 vCPUs (Intel Xeon).", "single points in HSE06, DD-PBE0, HISS, with the search for lower states, in our DFT code, 4 runs (163 atoms): 41 to 174 s each on one H100.", "HSE06 relaxation and single point, in our DFT code, 2 runs (162 to 163 atoms): 527 to 1,021 s each on 16 vCPUs (Intel Xeon).", "r²SCAN force constants by finite differences, in our DFT code, 3 runs (163 atoms): 313 to 665 s each on 8 vCPUs (Intel Xeon).", "HSE06 relaxation and single point, in our DFT code, 3 runs (163 atoms): 22 to 67 s each on one H100.", "the molecule H₂ in each method, in our DFT code (2 atoms): 46 s on one H200.", "single points in HSE06, DD-PBE0, HISS, with the search for lower states, in our DFT code (162 atoms): 1,589 s on 16 vCPUs (Intel Xeon).", "single points in r²SCAN, HSE06, DD-PBE0, HISS, with the search for lower states, in our DFT code (162 atoms): 7,338 s on 32 vCPUs (Intel Xeon).", "single points in HSE06, with the search for lower states, in our DFT code (162 atoms): 39 s on one H100."]}